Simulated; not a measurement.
{"formula": "Pb2In(PO4)(P2O7)", "space_group": "P2_1/c", "property": "band gap", "method": {"name": "HSE06, without phonons or spin–orbit coupling, but for the values that name the coupling", "program": "dft", "known_error": "In our tests on 56 compounds of Tl, Pb or Bi, HSE06 without spin–orbit coupling missed the measured gap by 0.5 eV on average, and was usually too wide."}, "notes": ["The change that spin–orbit coupling makes to the gap is from HSE06 made self-consistent with it.", "HSE06's band edges weren't searched for again with the coupling, so its gap with that may really be narrower.", "In our tests on 16 gaps under 4 eV, HSE06 with the coupling was 0.2 eV narrower than measured on average, and it can be 1 eV narrower in an ionic crystal.", "Coordinates of k are in the reciprocal axes of the conventional cell."], "caution": "The crystal's structure or ground state is in some doubt; see the notes after the results.", "structure": {"cell": {"a": 6.635, "b": 7.07, "c": 20.062, "beta": 99.7}, "sites": [["Pb", "4e", 0.1665, 0.0272, 0.268], ["Pb", "4e", 0.1719, 0.1226, 0.5755], ["In", "4e", 0.4479, 0.6299, 0.6213], ["P", "4e", 0.0675, 0.1399, 0.9096], ["P", "4e", 0.3154, 0.6957, 0.4543], ["P", "4e", 0.3191, 0.5317, 0.2262], ["O", "4e", 0.0196, 0.1897, 0.4494], ["O", "4e", 0.1282, 0.5411, 0.6261], ["O", "4e", 0.1742, 0.6689, 0.9114], ["O", "4e", 0.1827, 0.6801, 0.251], ["O", "4e", 0.1846, 0.5063, 0.4649], ["O", "4e", 0.1883, 0.1439, 0.7028], ["O", "4e", 0.2166, 0.1792, 0.8608], ["O", "4e", 0.3934, 0.7337, 0.0257], ["O", "4e", 0.4093, 0.5993, 0.163], ["O", "4e", 0.4931, 0.5164, 0.7203], ["O", "4e", 0.4942, 0.6354, 0.42]], "relaxed_in": "r²SCAN", "starting_structure": "a calculated one from the Materials Project"}, "values": {"band_gap_eV": 5.74, "gap_type": "indirect", "valence_top_at": "zone-boundary point k = (0.5, 0, 0)", "conduction_bottom_at": "zone-boundary point k = (0, 0.5, 0)", "least_direct_gap_eV": 5.8, "least_direct_gap_at": "zone-boundary point k = (0.5, 0, 0)", "band_gap_with_spin_orbit_eV": 5.33, "gap_type_with_spin_orbit": "indirect, but nearly direct", "least_direct_gap_with_spin_orbit_eV": 5.36}, "ground_state": {"method": "r²SCAN", "program": "dft", "energy_above_hull_meV_per_atom": 0, "band_gap_eV": 4.84, "band_gap_with_spin_orbit_eV": 4.46, "magnetic_order": "none"}, "notes_on_the_results": {"notes": ["The remaining notes are on the crystal's structure and ground state.", "The ground state's band edges weren't searched for again with spin–orbit coupling, so its gap with that may be too wide."]}, "run_times": {"this_property": ["HSE06 single point with band energies, 2 runs (68 atoms, 9 k-points): 59 s (bands at 8 k-points) and 91 s (bands at 3 k-points) on 32 vCPUs.", "HSE06+SOC single point with band energies (68 atoms, 9 k-points, bands at 3 k-points): 9.0 min on 32 vCPUs (Intel Xeon).", "Together these used 6.1 vCPU-hours."]}}